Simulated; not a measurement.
{"formula": "Li2IrO3", "space_group": "C2/c", "property": "refractive index and optical absorption", "method": {"name": "r²SCAN by independent particles, moved to HSE06's gap, without excitons, local fields, phonons or spin–orbit coupling", "program": "dft", "known_error": "In our tests on 54 crystals with direct gaps over 1.2 eV, it missed the refractive index measured below the gap by 3% on average, while Abbe numbers were about a quarter too high, and absorption near the edge was often only half the measured."}, "notes": ["The onsets share the error of HSE06's gap. We have no test on such crystals, and in our tests on nine compounds of Pd, Pt or Ir without moments, none an oxide, fluoride or chloride, HSE06 missed the measured gap by 0.3 eV on average, either way.", "Coordinates of k are in the reciprocal axes of the conventional cell."], "caution": "Some of these results are doubtful; see the notes after them.", "values": {"refractive_index_at_long_wavelengths": 2.65, "electronic_permittivity": 7.05, "refractive_index_at_589_nm": 3.24, "refractive_index_at_589_nm_by_polarisation": {"at 37° from a": 2.35, "along b": 3.32, "at 22° from c": 4.05}, "birefringence_at_long_wavelengths": 0.496, "birefringence_at_589_nm": 1.7, "abbe_number": null, "onset_of_direct_absorption_at_1_per_μm_eV": 1.73, "onset_above_band_gap_eV": 0.02, "onset_of_direct_absorption_at_10_per_μm_eV": 1.74, "direct_absorption_at_589_nm_per_μm": 8.5, "efficiency_of_an_ideal_solar_cell_0.5_μm_thick_by_direct_absorption_percent": 27.3}, "structure": {"cell": {"a": 5.875, "b": 8.089, "c": 9.289, "beta": 105.73}, "sites": [["Li", "8f", 0.0723, 0.1171, 0.4065], ["Li", "8f", 0.2453, 0.1396, 0.7444], ["Ir", "8f", 0.0762, 0.3888, 0.9234], ["O", "8f", 0.0835, 0.3621, 0.4118], ["O", "8f", 0.1019, 0.1423, 0.9203], ["O", "8f", 0.2265, 0.3909, 0.7537]], "relaxed_in": "r²SCAN", "starting_structure": "a calculated one from the Materials Project"}, "ground_state": {"method": "r²SCAN", "program": "dft", "energy_above_hull_meV_per_atom": 0, "magnetic_order": "none"}, "notes_on_the_results": {"notes": ["Every transition is moved up by 1.07 eV, which makes the least direct gap 1.73 eV, as in HSE06. The band gap in HSE06 is 1.70 eV, and without phonons nothing is absorbed between the two.", "The transition across r²SCAN's least direct gap, at the zone-boundary point k = (0.5, 0.5, 0), is weak: its Kane energy 2|p|²/m is 0.03 eV, as a mean over polarisations. No transition at that point up to 3.0 eV higher has a mean Kane energy of 1 eV. But absorption is strong just above that gap, so the transition across the least direct gap doesn't describe the edge.", "Up to 9 eV, the mean ε₂, smoothed by 0.1 eV, has 5 peaks, of which the lowest in energy and the most prominent are 5.9 at 2.2 eV, 8.3 at 3.6 eV, 3.5 at 4.6 eV and 8.8 at 7.5 eV.", "Light of 589 nm lies above the direct gap, so the index there is the real part of a complex one, which we haven't tested and which can change fast with the wavelength. The mean index doesn't rise from 656 nm to 486, where it is 3.00 and 2.96, so it has no Abbe number.", "The mean indices, the absorption, its onsets and the efficiency are from n and k averaged over the three principal polarisations, whose permittivities are the eigenvalues of the complex tensor. The electronic permittivity is the mean of those eigenvalues in the static limit, and so needn't be the mean index squared. At 589 nm the three polarisations have indices of 2.36, 3.32 and 4.05, and coefficients 4πk/λ of 2.8, 14 and 8.9 per μm. Where the polarisations differ much, a real film or powder can be far from their mean, depending on its grains' size and orientation.", "Sunlight (AM1.5G) offers 22.3 mA/cm² above the band gap of 1.70 eV, of which a film 500 nm thick on a mirror, with no reflection at its front, absorbs 21.1. With only the radiative loss of a perfect absorber with that gap, a film's efficiency would be 27.3%. That is as uncertain as the absorption near the edge.", "The shift exceeds the gap that it corrects, so the strength of the absorption near the edge is uncertain. If p, d or f levels of Ir form a band edge, spin–orbit coupling mixes them, which can brighten a weak or forbidden transition, though not one that parity forbids.", "Spin–orbit coupling, which is left out, narrows the least direct gap by 0.15 eV, and may move the onsets by as much.", "The remaining notes are on the crystal's structure and ground state.", "The crystal's relaxation began in space group Fddd with 24 atoms in the primitive cell, and didn't keep that symmetry.", "In our tests on compounds of Rh, Ir, Pd, Pt or Au with oxygen or a halogen, so narrow a gap in r²SCAN was typically 45 to 65% narrower than HSE06's, which may itself be too wide."]}, "run_times": {"this_property": ["HSE06 single point with band energies (24 atoms, 75 k-points, bands at 9 k-points): 87 s on 16 vCPUs (Intel Xeon).", "HSE06 single point with band energies (24 atoms, 75 k-points, bands at 9 k-points): 8.0 min on 16 vCPUs (Intel Xeon).", "r²SCAN single point with independent-particle optics, 2 runs (24 atoms, 144 k-points): 37 s (1 k-point for the optics, 49 empty bands) and 40 min (75 empty bands, k·p interpolation between the k-points) on 4 vCPUs (Intel Xeon).", "Together these used 5.2 vCPU-hours."]}}